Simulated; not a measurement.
{"series": "CCCH2O*, on the clean faces of conductors", "what_changes": "the face", "about": "These values are gathered from the members' own records, and the series may have further members that aren't given here. A pair of members is compared in the methods that have both. The methods disagree on it if two put it in opposite orders, each by more than any stated margin, and it's otherwise too close to tell if one is within that margin. Signs are counted likewise. A percentage is null where the mean size is within the margin. Agreement between methods doesn't show that they're right.", "quantities": [{"quantity": "the energy of 3 CH4(g) + H2O(g) → CCCH2O* + 6 H2(g), in eV", "methods_and_checks": ["Plane-wave PAW DFT. rev-vdW-DF2 made the structures and vibrations, from starts that learned potentials proposed, and r²SCAN+rVV10, optB88-vdW and RPBE are single points on those structures. optB88-vdW is close kin to rev-vdW-DF2, so their agreement shows little, and RPBE has no dispersion, so it binds large fragments too weakly. A star marks what is adsorbed. Each fragment is alone in its cell on a clean face, where a film that grows is crowded and rough. Energies are electronic, with no zero-point energy unless they say so. Against 9 binding energies of H, O and small molecules on Ru, Rh and Ir, derived from measurements, the mean absolute error was 0.33 eV (29% of the mean size) in rev-vdW-DF2, 0.49 (43%) in r²SCAN+rVV10, 0.33 (29%) in optB88-vdW and 0.29 (25%) in RPBE. In rev-vdW-DF2, all of them were too strong. RPBE's error is mostly that of NH₃ and two alkanes, which it binds too weakly or not at all. In rev-vdW-DF2, 7 differences between them of over 0.2 eV (0.61 on average) were 25% off, and 100% had the right sign. So rev-vdW-DF2 missed our pass mark (0.2 eV and 25%, with differences under 50% off and 85% right in sign). Trends between faces are barely tested. No measured case had a halogen, a precursor or a large ligand, or was on Mo or a compound."], "members": [{"member": "Cu(111)", "rev-vdW-DF2": 5.5, "r²SCAN+rVV10": 5.6, "optB88-vdW": 5.4, "RPBE": 6.82}, {"member": "Ir(100)", "rev-vdW-DF2": 3.37, "r²SCAN+rVV10": 3.59, "optB88-vdW": 3.45, "RPBE": 4.81}], "agreement": {"margin": 0.05, "all methods but RPBE": {"on_each_member's_sign": {"agree": 2, "disagree": 0}, "on_each_pair's_order": {"agree": 1, "disagree": 0}}, "all methods": {"on_each_member's_sign": {"agree": 2, "disagree": 0}, "on_each_pair's_order": {"agree": 1, "disagree": 0}}, "r²SCAN+rVV10 against rev-vdW-DF2": {"on_each_member's_sign": {"agree": 2, "disagree": 0}, "on_each_pair's_order": {"agree": 1, "disagree": 0}, "mean_difference": 0.16, "mean_absolute_difference_as_percent_of_the_mean_size": 3.6, "mean_absolute_difference_in_changes_between_members_as_percent_of_their_mean_size": 5.6}, "optB88-vdW against rev-vdW-DF2": {"on_each_member's_sign": {"agree": 2, "disagree": 0}, "on_each_pair's_order": {"agree": 1, "disagree": 0}, "mean_difference": -0.01, "mean_absolute_difference_as_percent_of_the_mean_size": 2.0, "mean_absolute_difference_in_changes_between_members_as_percent_of_their_mean_size": 8.5}, "RPBE against rev-vdW-DF2": {"on_each_member's_sign": {"agree": 2, "disagree": 0}, "on_each_pair's_order": {"agree": 1, "disagree": 0}, "mean_difference": 1.38, "mean_absolute_difference_as_percent_of_the_mean_size": 31.1, "mean_absolute_difference_in_changes_between_members_as_percent_of_their_mean_size": 5.6}}}]}